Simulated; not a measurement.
{"formula": "SrSc2F8", "space_group": "C2/m", "property": "lattice thermal conductivity", "of": {"temperature_K": 600}, "method": {"name": "the phonons' Boltzmann equation with three-phonon, four-phonon and isotope scattering, and wave-like tunnelling between branches, on forces from r²SCAN", "program": "The DFT code, phono3py 4.13 and FourPhonon 1.3, with our own scripts for the force constants", "known_error": "In our tests near 300 K, some in PBEsol, crystals that were too anharmonic for this method or had imaginary modes came out at 0.3 to 4 times the measured value."}, "notes": ["The crystal is taken as perfectly ordered, and any mixing of its elements on one kind of site, as in a solid solution, would usually lower the conductivity, and greatly if their masses differ widely.", "An element's sites are numbered in the order in which the structure lists them.", "Wavevectors q are in the reciprocal axes of the conventional cell. After ≡ comes the shortest equivalent one.", "The remaining notes are on the crystal's structure and ground state.", "The gap of a halide in r²SCAN is typically 25 to 35% too narrow, by our tests."], "caution": "Some of these results are doubtful; see the notes after them.", "structure": {"cell": {"a": 6.547, "b": 9.784, "c": 4.026, "beta": 100.07}, "sites": [["Sr", "2a", 0, 0, 0], ["Sc", "4h", 0, 0.3237, 0.5], ["F", "4g", 0, 0.2593, 0], ["F", "4i", 0.3928, 0, 0.2216], ["F", "8j", 0.1894, 0.1388, 0.5674]], "relaxed_in": "r²SCAN", "starting_structure": "a calculated one from the Alexandria database"}, "values": {"conductivity_W_per_m_K": null}, "ground_state": {"method": "r²SCAN", "program": "dft", "energy_above_hull_meV_per_atom": 13, "magnetic_order": "none"}, "notes_on_the_results": {"notes": ["The conductivity isn't settled, since at 600 K the calculated widths of its phonons are on average 9.4% of their frequencies, and we trust this perturbation theory only up to 8%. The fitted force constants give no imaginary phonon.", "The solution itself came to 2.04 W/(m K), as a mean over directions. That and the figures below may be far off, and count as no values. In our tests, crystals that were too anharmonic mostly came out at 0.4 to 0.9 times their measured conductivities, but CuI at 4 times. The force constants were fitted to the forces in 128 randomly displaced supercells, with Born charges found by perturbation theory with r²SCAN.", "By direction, the solution came to 2.23 W/(m K) along a, 1.84 along b and 2.19 along c, and its principal values are 1.79, 1.84 and 2.50. The lowest lies 38° from the normal to a and b.", "The heat capacity is 3.43 MJ/(m³ K). In displacements as large as classical thermal motion's, the cubic forces are 22% of the harmonic ones. The strongest bonds set that figure, which says little of a loosely held atom. Over all the modes, most of which carry little heat, the phonons' widths are on average 9.4% of their frequencies. Four-phonon collisions make 17% of the scattering of those that carry the heat.", "Half of the heat is carried by phonons below 90 cm⁻¹, and nine tenths below 321, in a spectrum that reaches 567. Half is carried by free paths of over 1.7 nm, in modes that hold 2.3% of the heat capacity. Half is carried by phonons that are faster than 2.8 km/s, and half by those that live longer than 0.67 ps. These medians follow whichever modes still carry the heat, so more scattering can raise them.", "By frequency, in steps of 50 cm⁻¹ from zero, the shares of the heat are 22, 32, 12, 8, 6, 7, 5 and 4%, with 4% above 400. By branch, counted from the lowest at each wavevector, the first 6 carry 16, 22, 17, 3, 4 and 3%, and the other 27 together 34%.", "These are the 8 modes with the largest shares of the heat on this mesh of 770 wavevectors, each with its number of equivalent wavevectors, its frequency, speed and lifetime, and their joint share: branch 3 at q = (0, 1/5, 0), ×2, 48 cm⁻¹, 6.9 km/s, 5.0 ps, 3.2%; branch 3 at q = (0, 0, 1/11), ×2, 49 cm⁻¹, 6.1 km/s, 4.1 ps, 2.3%; branch 3 at q = (1/7, 0, 0), ×2, 51 cm⁻¹, 6.7 km/s, 3.1 ps, 2.0%; branch 3 at q = (0, 1/5, 1/11), ×4, 64 cm⁻¹, 5.9 km/s, 2.0 ps, 1.8%; branch 2 at q = (0, 1/5, 1/11), ×4, 38 cm⁻¹, 3.6 km/s, 4.8 ps, 1.5%; branch 2 at q = (1/7, 1/5, 0), ×4, 43 cm⁻¹, 4.2 km/s, 3.4 ps, 1.5%; branch 2 at q = (0, 1/5, 0), ×2, 23 cm⁻¹, 3.3 km/s, 9.7 ps, 1.4%; branch 2 at q = (0, 0, 1/11), ×2, 28 cm⁻¹, 3.6 km/s, 6.6 ps, 1.3%. The modes nearest Γ also stand for the longer waves that the mesh misses, so their shares, and those of the lowest frequencies, depend on the mesh. The four-phonon rates are sampled at random, so the lifetime and share of a mode that is scattered mostly that way can be far off.", "It would be 12% higher without four-phonon scattering, the same with one isotope of each element, and the same by relaxation times. Tunnelling between modes gives 47% of it, or 0.96 W/(m K), which is left out of the shares of the heat above. Our own correction for the longest sound waves, which phono3py's mesh samples poorly, gives 6% of the conductivity. In grains of 100 nm, whose walls scatter every phonon, it is 1.97 W/(m K), or 97% as much. That includes 0.97 W/(m K) of tunnelling, which was calculated again with the walls' scattering added to the modes' widths. Of the heat in those grains, tunnelling aside, half is carried below 97 cm⁻¹ and nine tenths below 328, and the lowest three branches carry 53%. With tunnelling, the conductivity within such a grain is 2.16 W/(m K) along a, 1.76 along b and 2.11 along c. Tunnelling isn't calculated again for the mean values without four-phonon scattering and with one isotope of each element, but is held at 0.96 W/(m K).", "By the fitted force constants, the lowest optical mode at Γ is 93 cm⁻¹, moving the atoms mostly along c, with 73% of its kinetic energy on Sr and 19% on F; and the lowest mode of the waves that double the cell, at q = (1, 0, 1/2) ≡ (0, 1, 1/2), is 64 cm⁻¹, with 88% of its kinetic energy on F (40% on F3 and 35% on F1) and 12% on Sr. A mode can be low because its atoms are heavy, so these shares needn't show which atom is held most loosely.", "At 600 K its phonons are strongly damped. Heat then also shifts their frequencies, which is left out, and can change the value by a third or more.", "A separate calculation of its harmonic spectrum, by frozen waves, found no imaginary mode at its own wavevectors."]}, "run_times": {"this_property": ["Drawing of randomly displaced supercells: 2 s on 4 vCPUs (AMD EPYC).", "r²SCAN single point, 96 runs: from 9 s (44 atoms, 4 k-points) to 26 s (44 atoms, 12 k-points) on 4 vCPUs (AMD EPYC), summing to 26 min.", "r²SCAN single point, 36 runs (55 atoms): from 7 s (9 k-points) to 13 s (12 k-points) on 16 vCPUs, summing to 5.7 min.", "r²SCAN DFPT permittivity and Born charges with their ground state (11 atoms, 80 k-points, further k-points of its own for the field's response): 9 s on 16 vCPUs (AMD EPYC).", "phono3py and FourPhonon, phonon Boltzmann transport with three-phonon scattering and randomly sampled four-phonon processes, after a fit of force constants to given forces (11 atoms, 770 three-phonon q-points): 5.6 min on 16 vCPUs (AMD EPYC).", "Together these used 4.8 vCPU-hours."]}}